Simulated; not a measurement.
{"formula": "PrPdIn2", "space_group": "I4mm", "property": "orbital make-up of the electronic states", "method": {"name": "r²SCAN, with Löwdin's projections of the states", "program": "our DFT code", "known_error": "In our tests on 61 crystals, our DFT code and VASP agreed within 0.05 eV on a centre and 1 point on a share nine times in ten, but another choice of orbitals often changes a share by 10 to 60% of itself, and typically moves a centre by 0.1 eV, or by 0.3 for an early metal's d and 0.7 for a metal's p."}, "notes": ["Our DFT code projects the states on free atoms' orbitals, made orthogonal by Löwdin's method, and our own script averages over energy, so counts and shares are approximate.", "A shell's centre is the mean energy of the middle 80% of its filled states, over all its element's atoms, and its marks are the means around their 10% and 90% points. Its count includes its share of the bonds, so a formally empty shell has one too.", "Energies are from the Fermi level, and states are counted down to −12 eV, or −17 for Pr 5d, In 5s and In 5p. A shell may have gaps between its marks, so its centre is a mean and needn't be a level. Weight in a distant band can pull a mark far out, and the centre too.", "Densities of states are of both spins, and are converged to about 5%, except beside narrow peaks and in dips. Those at the Fermi level are averaged over about 0.1 eV, so beside a steep edge they take in its tail.", "The rest of the states lies in shells that aren't named, such as most elements' outer s, or in no orbital, as between the atoms. Most metals' empty p shells aren't projected on, so their neighbours' counts and shares take in part of that weight.", "The d shell of Pr is wide enough to take in part of the neighbours' states, so its weight in the filled states and at the Fermi level can be too high.", "These states are calculated without spin–orbit coupling, which would split In 5p.", "The remaining notes are on the crystal's structure and ground state.", "A real form can lie above another if it is made at high pressure or temperature. DFT can also misrank two forms, as r²SCAN puts rutile above anatase, and hcp Co above bcc.", "Pr is calculated as trivalent, with its 4f electrons held in the core, so their moment and levels are left out. Its PAW file is pslibrary's, regenerated with an added f projector that was set by agreement with VASP."], "values": {"filled_shells": {"Pr 5d": {"electrons_per_atom": 2.2, "centre_eV": -2.12, "lower_mark_eV": -5.7, "upper_mark_eV": -0.3}, "Pd 4d": {"electrons_per_atom": 9.3, "centre_eV": -3.08, "lower_mark_eV": -4.0, "upper_mark_eV": -2.0}, "In 5s": {"electrons_per_atom": 1.1, "centre_eV": -5.64, "lower_mark_eV": -7.8, "upper_mark_eV": -1.9}, "In 5p": {"electrons_per_atom": 2.0, "centre_eV": -2.47, "lower_mark_eV": -6.2, "upper_mark_eV": -0.4}}, "states_at_the_fermi_level_per_eV_per_atom": 0.44, "mean_states_per_eV_per_atom_in_ranges_from_the_fermi_level": {"−1.5 to 0 eV": 0.59, "−0.3 to 0 eV": 0.57, "0 to 0.3 eV": 0.35, "0 to 1.5 eV": 0.39}, "shares_at_the_fermi_level_percent": {"In 5p": 44, "Pr 5d": 37, "Pd 4d": 10, "In 5s": 3, "the rest": 5}, "states_at_the_fermi_level_per_eV_per_atom_of_its_element": {"Pr 5d": 0.66, "Pd 4d": 0.18, "In 5s": 0.028, "In 5p": 0.39}}, "structure": {"cell": {"a": 14.116, "c": 9.31}, "sites": [["Pr", "2a", 0, 0, 0], ["Pr", "2a", 0, 0, 0.4675], ["Pr", "8c", 0.2032, 0.2032, 0.5897], ["Pr", "8d", 0.2793, 0, 0.0748], ["Pd", "4b", 0, 0.5, 0.3452], ["Pd", "8c", 0.16, 0.16, 0.9247], ["Pd", "8d", 0.219, 0, 0.4344], ["In", "8c", 0.1341, 0.1341, 0.2449], ["In", "8d", 0.164, 0, 0.7433], ["In", "8d", 0.3834, 0, 0.5985], ["In", "16e", 0.1399, 0.3525, 0.3389]], "relaxed_in": "r²SCAN", "starting_structure": "a measured one from the Crystallography Open Database"}, "ground_state": {"method": "r²SCAN", "program": "our DFT code", "energy_above_hull_meV_per_atom": 7, "magnetic_order_without_4f_moments": "none"}, "notes_on_the_results": {"notes": ["Within 1.5 eV of the Fermi level the density of states, per eV and atom and averaged over about 0.1 eV, is highest (0.65) at −0.80 eV. Within 1.5 eV of the Fermi level it is lowest (0.27) at +0.65 eV.", "The remaining notes are on the crystal's structure and ground state.", "The crystal lies 7 meV per atom above another structure of this formula, one built by analogy with a form of LaPdIn₂, in space group Cmcm."]}, "run_times": {"this_property": ["Our DFT code, r²SCAN single point with density of states (40 atoms, 5×5×5 k-mesh, 9×9×9 k-mesh for the density of states): 23 min on 16 vCPUs (Intel Xeon)."]}}